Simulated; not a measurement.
{"formula": "CeY3N4", "space_group": "Cmmm", "property": "orbital make-up of the electronic states", "method": {"name": "r²SCAN, with Löwdin's projections of the states", "program": "our DFT code", "known_error": "In our tests on 61 crystals, our DFT code and VASP agreed within 0.05 eV on a centre and 1 point on a share nine times in ten, but another choice of orbitals often changes a share by 10 to 60% of itself, and typically moves a centre by 0.1 eV, or by 0.3 for an early metal's d and 0.7 for a metal's p."}, "notes": ["Our DFT code projects the states on free atoms' orbitals, made orthogonal by Löwdin's method, and our own script averages over energy, so counts and shares are approximate.", "A shell's centre is the mean energy of the middle 80% of its filled states, over all its element's atoms, and its marks are the means around their 10% and 90% points. Its count includes its share of the bonds, so a formally empty shell has one too.", "What a shell has below the lowest energy that is counted, as in the 2s bands of N, O and F, is left out, so its count can be short.", "Energies are from the Fermi level, and states are counted down to −12 eV. A shell may have gaps between its marks, so its centre is a mean and needn't be a level. Weight in a distant band can pull a mark far out, and the centre too.", "Densities of states are of both spins, and are converged to about 5%, except beside narrow peaks and in dips. Those at the Fermi level are averaged over about 0.1 eV, so beside a steep edge they take in its tail.", "The rest of the states lies in shells that aren't named, such as most elements' outer s, or in no orbital, as between the atoms. Most metals' empty p shells aren't projected on, so their neighbours' counts and shares take in part of that weight.", "The d shells of Ce and Y are wide enough to take in part of the neighbours' states, so their weight in the filled states and at the Fermi level can be too high.", "These states are calculated without spin–orbit coupling, which would split Ce 4f.", "The remaining notes are on the crystal's structure and ground state.", "r²SCAN leaves the 4f electron of trivalent Ce at the Fermi level, which can make an insulator a metal. A partly filled 4f shell has several states in r²SCAN, and a calculation can end in one that is up to 0.1 eV per atom above the lowest.", "r²SCAN can give a metal moments that are too large, or that the real one lacks, and can choose the wrong order."], "caution": "The crystal's structure or ground state is in some doubt; see the notes after the results.", "structure": {"cell": {"a": 6.995, "b": 9.869, "c": 3.494}, "sites": [["Ce", "2a", 0, 0, 0], ["Y", "2b", 0.5, 0, 0], ["Y", "4f", 0.25, 0.25, 0.5], ["N", "4h", 0.2527, 0, 0.5], ["N", "4i", 0, 0.2501, 0]], "relaxed_in": "r²SCAN", "starting_structure": "a calculated one from the Alexandria database"}, "values": {"filled_shells": {"Ce 5d": {"electrons_per_atom": 1.7, "centre_eV": -3.29, "lower_mark_eV": -4.4, "upper_mark_eV": -1.7}, "Ce 4f": {"electrons_per_atom": 1.0, "centre_eV": -1.19, "lower_mark_eV": -3.2, "upper_mark_eV": 0.0}, "Y 4d": {"electrons_per_atom": 1.4, "centre_eV": -3.05, "lower_mark_eV": -4.3, "upper_mark_eV": -1.6}, "N 2p": {"electrons_per_atom": 4.1, "centre_eV": -2.99, "lower_mark_eV": -4.2, "upper_mark_eV": -2.1}}, "states_at_the_fermi_level_per_eV_per_atom": 0.41, "mean_states_per_eV_per_atom_in_ranges_from_the_fermi_level": {"−1.5 to 0 eV": 0.082, "−0.3 to 0 eV": 0.33, "0 to 0.3 eV": 0.32, "0 to 1.5 eV": 1.07}, "shares_at_the_fermi_level_percent": {"Ce 4f": 71, "Y 4d": 18, "Ce 5d": 6, "N 2p": 5, "the rest": 1}, "states_at_the_fermi_level_per_eV_per_atom_of_its_element": {"Ce 5d": 0.2, "Ce 4f": 2.31, "Y 4d": 0.19, "N 2p": 0.038}}, "ground_state": {"method": "r²SCAN", "program": "our DFT code", "energy_above_hull_meV_per_atom": 13, "magnetic_order": "antiferromagnetic", "kind_of_order_is_decided_in_this_method": false}, "notes_on_the_results": {"notes": ["Within 1.5 eV of the Fermi level the density of states, per eV and atom and averaged over about 0.1 eV, is highest (2.21) at +1.20 eV. Unaveraged, it is under 0.002, as in a gap or a very light band, from about −1.52 to −0.82 eV.", "The remaining notes are on the crystal's structure and ground state.", "The magnetic order is undecided, since the lowest states are too close to rank with confidence."]}, "run_times": {"this_property": ["Our DFT code, r²SCAN single point with density of states (16 atoms, 200 k-points, 1,330-point k-mesh for the density of states, spin-polarised): 72 s on 16 vCPUs (Intel Xeon)."]}}